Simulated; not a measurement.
{"formula": "CeOsSi", "space_group": "P4/nmm", "property": "phonon spectrum", "method": {"name": "harmonic phonons by finite displacements in r²SCAN", "program": "The DFT code for the forces and phonopy 4.13 for the interpolation, with our own scripts for the force constants and sums", "known_error": "In our tests on crystals that r²SCAN makes magnetic metals, the highest optical frequency at Γ, without any longitudinal shift, was typically 4% from the measured one and at worst 19% (12 crystals), but it gave a stable ferromagnet (hcp Co) a large imaginary mode in two programs."}, "notes": ["The force constants are from frozen waves at 8 distinct wavevectors, on a superlattice that is at least 11 Å across.", "The electrons are smeared by 0.15 eV, which weakens any anomaly that comes from the Fermi surface.", "The sums over the modes are given whether or not the crystal survives to each temperature, and leave out anharmonicity, thermal expansion, the electrons' part and the spins' part.", "The k-points can move a metal's low modes far: in our tests a denser mesh raised one by half in one metal, and made a large imaginary one real in another.", "The spectrum is that of this magnetic state, and weak moments that the real metal lacks could hide an instability.", "An instability that the Fermi surface causes between the calculated wavevectors could be missed, as could a weak one to a uniform strain.", "The Debye temperature is that of a Debye spectrum with the same mean frequency, and can lie far from the usual one, which rests on the sound waves.", "The dispersion's lines are in the reciprocal axes of the conventional cell, and run from Γ up to the wave that doubles the primitive cell. A point with * is interpolated, which is least sure for the lowest branches, and can make a real mode imaginary.", "The values leave out spin–orbit coupling.", "The remaining notes are on the crystal's structure and ground state.", "A real form can lie above another if it is made at high pressure or temperature. DFT can also misrank two forms, as r²SCAN puts rutile above anatase, and hcp Co above bcc.", "r²SCAN leaves the 4f electron of trivalent Ce at the Fermi level, which can make an insulator a metal. A partly filled 4f shell has several states in r²SCAN, and a calculation can end in one that is up to 0.1 eV per atom above the lowest.", "r²SCAN can give a metal moments that are too large, or that the real one lacks, and can choose the wrong order."], "caution": "The crystal's structure or ground state is in some doubt; see the notes after the results.", "values": {"has_imaginary_modes": false, "highest_frequency_cm-1": 367, "optical_frequencies_at_gamma_cm-1": [98, 98, 114, 114, 126, 129, 134, 161, 161, 328, 336, 350, 350, 354, 354], "frequencies_at_zone_boundary_cm-1": {"Z": [27, 27, 54, 90, 90, 114, 114, 117, 126, 134, 161, 161, 327, 331, 349, 349, 355, 355], "M": [74, 74, 87, 87, 100, 100, 103, 103, 138, 138, 152, 152, 314, 314, 355, 355, 367, 367], "X": [75, 75, 97, 97, 103, 103, 114, 114, 134, 134, 159, 159, 315, 315, 354, 354, 355, 355], "A": [78, 78, 92, 92, 100, 100, 101, 101, 137, 137, 152, 152, 314, 314, 354, 354, 367, 367], "R": [79, 79, 100, 100, 103, 103, 119, 119, 131, 131, 159, 159, 310, 310, 353, 353, 354, 354]}, "dispersion_cm-1": {"(ζ, 0, 0)": {"ζ = 0": [0, 0, 0, 98, 98, 114, 114, 126, 129, 135, 161, 161, 328, 336, 350, 350, 354, 354], "ζ = 1/8*": [18, 32, 44, 97, 99, 116, 116, 124, 126, 133, 159, 163, 327, 329, 351, 353, 353, 354], "ζ = 1/4*": [35, 61, 80, 97, 101, 113, 119, 120, 121, 135, 154, 167, 320, 324, 353, 353, 353, 358], "ζ = 3/8*": [54, 84, 97, 98, 102, 102, 112, 118, 126, 145, 146, 167, 314, 319, 353, 353, 354, 358], "ζ = 1/2": [75, 75, 97, 97, 103, 103, 114, 114, 134, 134, 159, 159, 315, 315, 354, 354, 355, 355]}, "(ζ, ζ, 0)": {"ζ = 0": [0, 0, 0, 98, 98, 114, 114, 126, 129, 135, 161, 161, 328, 336, 350, 350, 354, 354], "ζ = 1/8*": [25, 37, 64, 98, 99, 112, 121, 122, 125, 131, 161, 162, 325, 326, 351, 352, 354, 358], "ζ = 1/4": [48, 66, 97, 99, 101, 102, 112, 115, 128, 137, 159, 160, 315, 322, 353, 354, 354, 364], "ζ = 3/8*": [67, 78, 88, 91, 101, 101, 106, 108, 133, 147, 149, 155, 313, 316, 354, 354, 362, 366], "ζ = 1/2": [74, 74, 87, 87, 100, 100, 103, 103, 138, 138, 152, 152, 314, 314, 355, 355, 367, 367]}, "(0, 0, ζ)": {"ζ = 0": [0, 0, 0, 98, 98, 114, 114, 126, 129, 135, 161, 161, 328, 336, 350, 350, 354, 354], "ζ = 1/8*": [9, 9, 19, 97, 97, 114, 114, 125, 128, 134, 161, 161, 328, 336, 350, 350, 354, 354], "ζ = 1/4*": [18, 18, 37, 95, 95, 114, 114, 122, 127, 134, 161, 161, 327, 334, 349, 349, 354, 354], "ζ = 3/8*": [24, 24, 49, 92, 92, 114, 114, 118, 126, 134, 161, 161, 327, 332, 349, 349, 354, 354], "ζ = 1/2": [27, 27, 54, 90, 90, 114, 114, 117, 126, 134, 161, 161, 327, 331, 349, 349, 355, 355]}}, "density_of_states": {"bin_width_cm-1": 20, "percent_of_modes": [0, 1, 3, 5, 14, 20, 9, 10, 4, 0, 0, 0, 0, 0, 0, 8, 3, 18, 4]}, "mean_frequency_cm-1": 188, "mean_frequency_by_element_cm-1": {"Ce": 103, "Os": 135, "Si": 325}, "debye_temperature_of_the_mean_frequency_K": 360, "widest_gap_cm-1": 141, "branch_groups": [{"branches": 12, "range_cm-1": [0, 168], "kinetic_energy_percent": {"Ce": 50, "Os": 46}}, {"branches": 2, "range_cm-1": [309, 336], "kinetic_energy_percent": {"Si": 89, "Os": 11}}, {"branches": 4, "range_cm-1": [349, 367], "kinetic_energy_percent": {"Si": 94}}], "zero_point_energy_meV_per_atom": 34.9, "vibrational_free_energy_meV_per_atom": {"50 K": 34, "100 K": 30, "200 K": 11, "298 K": -19, "600 K": -151, "1000 K": -386}, "vibrational_entropy_J_per_K_mol_atoms": {"50 K": 4.0, "100 K": 11.9, "200 K": 24.4, "298 K": 33.2, "600 K": 49.8, "1000 K": 62.4}, "isochoric_heat_capacity_J_per_K_mol_atoms": {"50 K": 7.9, "100 K": 14.9, "200 K": 20.9, "298 K": 22.9, "600 K": 24.4, "1000 K": 24.7}, "isochoric_specific_heat_at_298_K_J_per_g_K": 0.191, "mean_on_site_force_constant_N_per_m": {"Ce": 95, "Os": 254, "Si": 182}, "rms_displacement_along_one_axis_at_298_K_Å": {"Ce": 0.081, "Os": 0.069, "Si": 0.077}, "rms_displacement_along_one_axis_at_0_K_Å": {"Ce": 0.035, "Os": 0.029, "Si": 0.046}, "rms_displacement_by_axis_at_298_K_Å": {"Ce": {"c": 0.08, "perpendicular to c": 0.081}, "Os": {"c": 0.087, "perpendicular to c": 0.057}, "Si": {"c": 0.086, "perpendicular to c": 0.072}}}, "structure": {"origin_choice": 2, "cell": {"a": 4.215, "c": 6.901}, "sites": [["Ce", "2c", 0.25, 0.25, 0.3181], ["Os", "2a", 0.75, 0.25, 0], ["Si", "2c", 0.25, 0.25, 0.8224]], "relaxed_in": "r²SCAN", "starting_structure": "a measured one from the Crystallography Open Database"}, "ground_state": {"method": "r²SCAN", "program": "dft", "energy_above_hull_meV_per_atom": 19, "magnetic_order": "antiferromagnetic", "kind_of_order_is_decided_in_this_method": false}, "notes_on_the_results": {"notes": ["The zone's boundary is listed only where a wave doubles the cell. The softest mode there has 61% of its kinetic energy on Os and 31% on Ce, and moves the atoms mostly perpendicular to c.", "The forces are those of its calculated antiferromagnetic order at 0 K.", "The remaining notes are on the crystal's structure and ground state.", "The crystal lies 19 meV per atom above another structure of this formula, one from Alexandria in space group Pnma.", "The magnetic order is undecided, since the lowest states are too close to rank with confidence."]}, "run_times": {"this_property": ["r²SCAN single point, 25 runs (spin-polarised): from 1.9 min (12 atoms, 432 k-points) to 3.6 h (48 atoms, 108 k-points) on 16 vCPUs, summing to 17 h.", "r²SCAN single point (24 atoms, 216 k-points, spin-polarised): 98 min on 32 vCPUs (Intel Xeon).", "r²SCAN single point, with its SCF unconverged, 4 runs (spin-polarised): from 24 min (12 atoms, 432 k-points) to 2.0 h (48 atoms, 108 k-points) on 16 vCPUs (Intel Xeon), summing to 3.5 h.", "phonopy, phonon spectrum and thermal properties from given force constants (6 atoms): 2 s on 4 vCPUs (AMD EPYC).", "phonopy, phonon density of states from given force constants (6 atoms): 2 s on 4 vCPUs (AMD EPYC).", "phonopy, phonon dispersion from given force constants (6 atoms): 2 s on 4 vCPUs (AMD EPYC).", "Together these used 377 vCPU-hours."]}}